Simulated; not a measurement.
{"step": "Ru(acac)2(CO)2* → Ru(acac)(CO)2* + acac*", "covered_by": "NH*, 6 in the cell, or 3.8 a nm²", "abbreviations": {"acac": "acetylacetonate, C5H7O2"}, "face": "Ru(0001)", "about": "Part of a network of reactions for the thermal atomic layer deposition of Ru on itself. The slab was cut from the crystal at rev-vdW-DF2's lattice (a = 2.711, c = 4.276 Å), and is 6.4 Å thick, with its lowest 50% of atoms held. In rev-vdW-DF2's tests of this slab with Cl, CO and an adatom, a finer k-mesh than the energies' moved an energy of adsorption by up to 0.01 eV (0.5%), a wider cell (where the site was the same) by 0.01 eV (0.6%), and more held layers by 0.07 eV (3.3%), where the percentages are of those energies' mean size.", "method": "Plane-wave PAW DFT in our DFT code. rev-vdW-DF2 made the structures and vibrations, from starts that learned potentials proposed, and r²SCAN+rVV10, optB88-vdW and RPBE are single points on those structures. optB88-vdW is close kin to rev-vdW-DF2, so their agreement shows little. RPBE has no dispersion, so it binds large fragments too weakly, to the slab and to each other. A star marks what is adsorbed. Energies are electronic, with no zero-point energy unless they say so. PET-MAD ran with D3 dispersion. The slab is Ru100, with its lowest 50 atoms held, in a cell of 1.59 nm² by 27.5 Å, with a dipole correction. Its k-mesh is 2×2 shifted for structures and 3×3 shifted for energies, which are extrapolated from a Gaussian smearing of 0.2 eV. Each energy had a search for lower electronic states. rev-vdW-DF2's also tested for a magnet, and the other methods have spin only where it found one. In a bond or a structure the slab's atoms are marked (s) and the layer's (l), and z is from the slab's highest atom under the layer alone. Atoms count as bonded within 1.22 times the sum of their covalent radii plus 0.1 Å, and hollows of different stacking aren't told apart. Wavenumbers are with the slab held still, so by the reduced mass the stretch of a bond to one of its atoms is too low, by up to about half where that atom is much the lighter. The layer is held still too, so the stretch of a heavy atom's bond to one of its light atoms can be several times too low. The layer's copies are spectators, and whatever the equation names is added to them. Every structure has that same count, which stay whole on the slab but are arranged anew, and its energy is taken against the layer alone, as its own search arranged it, which needn't be the lowest way. What is added can squeeze the spectators into the rest of a small cell, which can cost more than on a wide face at this coverage. Only a metal atom that is added, bare or in a complex, may bond to spectators, and not if one of its ligands is their like. Any other bond to one counts as another species, and so as another step. Whether such a layer would form, or last at a process's temperature, isn't tested here. Each reactant and product is at its lowest found, in a cell of its own with the whole layer. But Ru(acac)2(CO)2* was sought by landing the free molecule, so a lower form may lie behind a barrier. A path may pass through such a form, and the values still count from the given one.", "the_layer_alone_in_rev-vdW-DF2": {"copies_by_their_bonds": {"N to 3 Ru": 6}}, "search": "The learned potential PET-MAD began 64 scans, tried tops in 96 further arrangements of the spectators, and refined the lowest. DFT tried 2 of its lowest paths, and a lower one may exist. Moves between sites, of the spectators too, are taken to be faster than the step.", "known_errors": ["Against 15 barriers of small molecules on Ru, Rh, Ir and NiAl, derived from measurements (three are those of functionals that match molecular beams, one of them RPBE), the mean absolute error was 0.41 eV (46% of the mean size) in rev-vdW-DF2, 0.50 (55%) in r²SCAN+rVV10, 0.35 (39%) in optB88-vdW and 0.16 (18%) in RPBE. On average rev-vdW-DF2 put the 7 from the gas 0.56 eV (77%) too low, the 5 splittings on the surface 0.29 eV (31%) too low and the 3 recombinations 0.28 eV (22%) too high. In rev-vdW-DF2, 29 differences between them of over 0.2 eV (0.87 on average) were 58% off, and 86% had the right sign. So rev-vdW-DF2 missed our pass mark (0.2 eV and 25%, with differences under 50% off and 85% right in sign). RPBE met it. Trends between faces are barely tested. No measured case had a halogen, a precursor or a large ligand, or was on Mo or a silicide.", "In all 26 whole reactions that were checked against tabulated enthalpies (of metal halides, carbonyls and RuO₄), all four methods put the way from the gaseous precursor to the film too far uphill, by a mean 1.6 to 1.9 eV a molecule (47% to 57% of the mean size). Their spread doesn't show this error, and how it's shared among the steps is unknown.", "That check is of clean faces. Among spectators only two values were checked, water's binding among O on Ru and CO's barrier to burning among O on Rh (with 0.44 of a layer, against the measured 0.5), and the mean absolute error was 0.18 eV (20% of the mean size) in rev-vdW-DF2, 0.33 (37%) in r²SCAN+rVV10, 0.18 (21%) in optB88-vdW and 0.27 (30%) in RPBE. These are too few for a pass.", "A lower arrangement may exist. A fragment that is no step's reactant has seldom had such a start.", "Of 161 random states and tops on covered faces, a search twice as long from another seed found one lower by over 0.1 eV for 29 (18%), by 1.12 eV at most, and only a higher one for 25. It found one for 1 of the 2 that had none.", "In 14 random cases with no spin in the narrower cells, VASP's r²SCAN+rVV10 gave the saddles' heights over their two ends within 0.008 eV of this program's on average (1.0% of their mean size), and 0.04 eV at worst."], "outcome": "The top is a saddle that was converged on DFT's forces, with a negative curvature along its mode. DFT relaxations from its two sides gave the structures before and after it. Those could stop at 0.05 eV/Å, so either may be a shelf and no true minimum. It's the highest point of a path of several stages, not all of which DFT followed. The reactants are still whole on both sides of this saddle, so it only changes how they're bound. ", "top_above_the_reactants_eV": {"covered": {"rev-vdW-DF2": 0.69, "r²SCAN+rVV10": 0.78, "optB88-vdW": 0.75, "RPBE": 0.75, "range": "0.09 eV, 12% of their mean size (0.09 eV without RPBE)"}, "clean": {"rev-vdW-DF2": 0.7, "r²SCAN+rVV10": 0.76, "optB88-vdW": 0.62, "RPBE": 0.78}}, "top_above_the_free_molecule_eV": {"covered": {"rev-vdW-DF2": -1.63, "r²SCAN+rVV10": -2.12, "optB88-vdW": -1.52, "RPBE": 1.94, "range": "4.06 eV, 225% of their mean size (0.60 eV without RPBE)", "signs": "differ, but only by RPBE's"}, "clean": {"rev-vdW-DF2": -2.18, "r²SCAN+rVV10": -2.94, "optB88-vdW": -2.14, "RPBE": 1.31}}, "rise_of_the_top_from_the_clean_face_eV": {"rev-vdW-DF2": 0.55, "r²SCAN+rVV10": 0.82, "optB88-vdW": 0.62, "RPBE": 0.64, "range": "0.27 eV, 41% of their mean size (0.27 eV without RPBE)", "signs": "agree"}, "rates": {"about": "By transition-state theory, at kT/h over the highest in free energy of the top and the two sides, with no tunnelling, diffusion or count of equivalent paths. Where two fragments meet, a constant is per site, and is to be multiplied by both coverages. The adsorbate's atoms vibrate harmonically on a rigid slab, with imaginary modes and those under 50 cm⁻¹ raised to that, which understates the entropy of what is loosely bound. They leave out the layer's own vibrations and the entropy of its arrangements. The products apart have no energy here, so no rise to them is counted.", "°C": [200, 300, 400], "forward": {"rev-vdW-DF2_zero_point_change_to_the_top_eV": -0.06, "rev-vdW-DF2_prefactor_over_the_top_at_300_°C_per_s": "1.6e+13", "log10_rate_constant_per_s": {"rev-vdW-DF2": [6.3, 7.6, 8.5], "r²SCAN+rVV10": [5.4, 6.8, 7.8], "optB88-vdW": [5.7, 7.1, 8.0], "RPBE": [5.7, 7.1, 8.1], "range": [0.9, 0.8, 0.7], "range_without_RPBE": [0.9, 0.8, 0.7]}}, "from_the_gas": {"about": "Of an ideal gas that is trapped at every collision, and then either leaves or takes this step, on 15 sites a nm². It assumes a free way to where the path begins, which may be a ready hole in the layer, so the real chance may be orders of magnitude lower.", "collisions_per_site_and_s_at_10_Pa": [4300.0, 3900.0, 3600.0], "log10_chance_per_collision_if_the_way_in_is_free": {"rev-vdW-DF2": [0.0, 0.0, 0.0], "r²SCAN+rVV10": [0.0, 0.0, 0.0], "optB88-vdW": [0.0, 0.0, 0.0], "RPBE": [-28.5, -25.0, -22.5], "range": [28.5, 25.0, 22.5], "range_without_RPBE": [0.0, 0.0, 0.0]}}}, "in_rev-vdW-DF2": {"apart": {"Ru(acac)2(CO)2*": "Ru to 2 Ru; C to 1 Ru (×3); O to 1 Ru (×3); C to 3 Ru"}, "along_the_path": {"before": {"eV_against_the_top_on_the_structures_mesh": -0.68, "parting_Ru1–O15_Å": 2.18, "bonded": "Ru to 2 Ru; C to 1 Ru (×3); O to 1 Ru (×3); C to 3 Ru"}, "top": {"eV_against_the_top_on_the_structures_mesh": 0.0, "parting_Ru1–O15_Å": 2.22, "bonded": "Ru to 3 Ru; C to 1 Ru (×3); O to 1 Ru (×3); C to 3 Ru"}, "after": {"eV_against_the_top_on_the_structures_mesh": -0.23, "parting_Ru1–O15_Å": 2.42, "bonded": "Ru to 3 Ru; C to 1 Ru (×4); O to 1 Ru (×3); C to 2 Ru"}}, "at_the_top": {"bonds_to_the_slab_Å": {"Ru1–Ru(s)": [2.77, 2.8, 2.87], "C6–Ru(s)": [2.27], "O7–Ru(s)": [2.06], "C8–Ru(s)": [2.29], "C10–Ru(s)": [2.19], "O15–Ru(s)": [2.13], "C32–Ru(s)": [2.06, 2.22, 2.31], "O33–Ru(s)": [2.19]}, "own_bonds_Å": {"C2–C6": 1.52, "C6–O7": 1.34, "C6–C8": 1.45, "C8–C10": 1.48, "C10–C11": 1.51, "Ru1–O15": 2.22, "C10–O15": 1.41, "C16–C20": 1.51, "Ru1–O21": 2.11, "C20–O21": 1.28, "C20–C22": 1.4, "C22–C24": 1.4, "C24–C25": 1.51, "Ru1–O29": 2.14, "C24–O29": 1.28, "Ru1–C30": 1.86, "C30–O31": 1.17, "Ru1–C32": 2.01, "C32–O33": 1.25}, "bader_charge_e": -1.55, "bader_charges_e": {"Ru1": 0.98, "C2": 0.02, "C6": 0.56, "O7": -1.03, "C8": -0.12, "C10": 0.38, "C11": 0.03, "O15": -1.01, "C16": 0.02, "C20": 0.76, "O21": -1.08, "C22": -0.06, "C24": 0.77, "C25": 0.01, "O29": -1.09, "C30": 0.91, "O31": -1.13, "C32": 0.42, "O33": -1.07}, "work_function_eV": {"the_layer_alone": 4.18, "with_it": 3.64}, "wavenumbers_cm-1": "38i 31 51 56 69 73 91 99 105 111 116 124 140 151 161 168 175 189 211 215 224 229 245 250 256 290 304 323 335 367 379 398 404 412 417 429 457 475 510 516 536 551 561 563 618 644 656 753 766 820 853 928 928 929 977 997 998 1002 1006 1013 1016 1063 1131 1179 1183 1253 1265 1332 1336 1342 1343 1383 1387 1390 1410 1414 1415 1420 1421 1423 1427 1445 1510 1547 1908 2867 2908 2931 2947 2949 2981 3003 3004 3006 3013 3024 3047 3047 3113", "to_the_nearest_spectators_Å": ["H14–H(l) 2.45", "H12–H(l) 2.64", "C32–N(l) 2.72"], "structure_Å": "Ru1 0.00 0.00 2.27; C2 2.14 4.31 2.81; H3 1.79 4.14 3.84; H4 3.20 4.62 2.82; H5 1.54 5.13 2.39; C6 1.91 3.03 2.02; O7 0.61 2.76 1.87; C8 3.01 2.08 2.00; H9 3.91 2.54 2.43; C10 3.21 0.62 1.93; C11 4.11 0.03 3.00; H12 4.32 -1.02 2.77; H13 3.61 0.08 3.99; H14 5.06 0.59 3.06; O15 2.12 -0.24 1.66; C16 1.63 1.69 6.00; H17 0.82 2.43 6.12; H18 2.49 2.21 5.56; H19 1.91 1.29 6.98; C20 1.17 0.61 5.05; O21 0.90 1.04 3.87; C22 1.09 -0.72 5.49; H23 1.38 -0.92 6.52; C24 0.71 -1.81 4.70; C25 0.75 -3.20 5.27; H26 -0.26 -3.64 5.23; H27 1.40 -3.83 4.64; H28 1.11 -3.23 6.30; O29 0.32 -1.74 3.48; C30 -1.51 0.98 2.73; O31 -2.35 1.60 3.26; C32 -1.42 -1.17 1.46; O33 -2.39 -1.74 2.01; Ru(s) -0.06 -1.79 0.04; Ru(s) -1.42 0.59 -0.03; Ru(s) 1.30 0.48 -0.16; Ru(s) 2.72 2.93 -0.10; Ru(s) 0.00 2.90 -0.10; Ru(s) 3.99 0.59 -0.12; Ru(s) -2.80 -1.80 -0.15; H(l) 6.78 -0.94 2.24; H(l) 5.29 -3.42 2.21; N(l) -0.04 -3.50 1.12"}}, "notes": ["On the clean face, the reactants are still whole on both sides of the saddle, so it only changes how they're bound.", "In RPBE the reactant lies above the free molecule at this structure, so barriers and rates from that state mean little there."], "doubts": ["The barrier to getting through the layer from the gas has no estimate here, and may be what limits this step."], "run_times": ["a search for a fragment's layers with the learned potential PET-MAD (162 atoms): 2,599 s on 16 vCPUs (AMD EPYC).", "anneals by molecular dynamics, and relaxations with a learned potential, and not DFT (112 atoms): 93 s on one shared H100.", "relaxations with a learned potential, and not DFT (112 atoms): 1 s on one shared H100.", "rev-vdW-DF2 relaxation of a slab in our DFT code, 4 runs (112 atoms): 84 to 139 s each on 16 vCPUs (AMD EPYC).", "rev-vdW-DF2 single point on a slab in our DFT code, with a search for lower electronic states, 3 runs (112 atoms): 53 to 820 s each on 16 vCPUs (AMD EPYC).", "a search for a fragment's poses with the learned potential PET-MAD (133 atoms): 1,183 s on 16 vCPUs (AMD EPYC).", "a search for a step's saddles with the learned potential PET-MAD, 3 runs (133 to 145 atoms): 2,497 to 7,199 s each on 16 vCPUs (AMD EPYC).", "a search for a fragment's poses among spectators with the learned potential PET-MAD (145 atoms): 793 s on 16 vCPUs (AMD EPYC).", "rev-vdW-DF2 search for a saddle and its ends in our DFT code, with the learned potential PET-MAD choosing the steps (145 atoms): 3,380 s on 16 vCPUs (AMD EPYC).", "r²SCAN+rVV10 single point on a slab in our DFT code, with a search for lower electronic states, 2 runs (112 to 145 atoms): 317 to 544 s each on 16 vCPUs (AMD EPYC).", "optB88-vdW single point on a slab in our DFT code, with a search for lower electronic states, 2 runs (112 to 145 atoms): 142 to 173 s each on 16 vCPUs (AMD EPYC).", "RPBE single point on a slab in our DFT code, with a search for lower electronic states, 2 runs (112 to 145 atoms): 80 to 126 s each on 16 vCPUs (AMD EPYC).", "a run of our DFT code that needed more memory (145 atoms): 457 s on 16 vCPUs (Intel Xeon).", "rev-vdW-DF2 single point on a slab in our DFT code, with a search for lower electronic states (145 atoms): 1,112 s on 32 vCPUs (Intel Xeon).", "rev-vdW-DF2 force constants of an adsorbate by finite differences in our DFT code, 6 runs (145 atoms): 1,491 to 2,634 s each on 16 vCPUs (AMD EPYC, Intel Xeon)."]}